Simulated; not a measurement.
{"formula": "GdNiGe3", "space_group": "Cmmm", "property": "plasma frequency and Fermi velocity", "method": {"name": "r²SCAN", "program": "The DFT code and BoltzTraP2 26.3.1", "known_error": "In our tests on 28 metals, its plasma frequencies missed the measured ones by 13% in the median and were mostly too high, most of all in the magnets Fe and FeSn, at 1.7 and 2.6 times the measured."}, "notes": ["BoltzTraP2 interpolated the bands from 238 irreducible k-points. The sums over the Fermi surface are at 300 K, without spin–orbit coupling. The plasma frequency is Drude's, unscreened. All electrons are taken to have one mean free path λ, which isn't calculated. Correlations that make electrons heavier are left out.", "These are the figures of the magnetic order that is given, and can change much with that order.", "The remaining notes are on the crystal's structure and ground state.", "r²SCAN can choose the wrong magnetic order in a metal."], "structure": {"cell": {"a": 4.088, "b": 21.544, "c": 4.104}, "sites": [["Gd", "4i", 0, 0.1685, 0], ["Ni", "4j", 0, 0.3904, 0.5], ["Ge", "4i", 0, 0.4429, 0], ["Ge", "4j", 0, 0.0572, 0.5], ["Ge", "4j", 0, 0.2838, 0.5]], "relaxed_in": "r²SCAN", "starting_structure": "a calculated one from the Materials Project"}, "values": {"plasma_frequency_eV": 3.77, "rms_fermi_velocity_1e5_m_per_s": 6.37, "resistivity_times_mean_free_path_1e-16_ohm_m2": 24.0, "lowest_plasma_frequency_eV": 2.21, "highest_plasma_frequency_eV": 4.34, "resistivity_times_mean_free_path_along_best_axis_1e-16_ohm_m2": 18.3, "resistivity_times_mean_free_path_along_worst_axis_1e-16_ohm_m2": 62.3}, "ground_state": {"method": "r²SCAN", "program": "dft", "energy_above_hull_meV_per_atom": 0, "magnetic_order": "antiferromagnetic"}, "notes_on_the_results": {"notes": ["The plasma frequency is 4.34 eV along a, 4.34 along c and 2.21 along b, with a root mean square of 3.77. On their own k-mesh, these sums have 0.24 states per eV and atom at the Fermi level.", "The resistivity times λ is 18.3 × 10⁻¹⁶ Ω m² along a, 18.4 along c and 62.3 along b, with a harmonic mean of 24.0."]}, "run_times": {"this_property": ["r²SCAN single point with band energies, 3 runs (10 atoms, 560 k-points, spin-polarised): from 42 s (bands at 96 k-points) to 68 s (bands at 320 k-points) on 16 vCPUs (AMD EPYC), summing to 2.7 min.", "BoltzTraP2, band interpolation and Boltzmann transport, 2 runs (10 atoms, 10 bands): 6 s (96 irreducible k-points) and 6 s (238 irreducible k-points) on 4 vCPUs (Intel Xeon).", "Together these used 44 vCPU-minutes."]}}